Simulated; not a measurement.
{"formula": "Ag2MgInF7", "space_group": "Imma", "property": "vacancy", "of": {"defect": "In vacancy", "charge": 0}, "method": {"name": "r²SCAN supercell, relaxed in a fixed cell", "program": "dft", "known_error": "In 25 pure metals the vacancy's energy was 0.3 eV from the measured one on average and up to 1.1 eV off, and five vacancies other than O's in compounds with a gap were 0.2 to 1.1 eV too low; no alloy or metallic compound was checked, and of magnetic compounds only two oxides, whose O vacancies were 0.3 and 0.9 eV too high."}, "notes": ["It is in a supercell of 88 atoms that repeats every 10.8 Å.", "In the compound the chemical potential of In is at most its element's, and wherever it is lower, the vacancy costs less by as much.", "Only the neutral defect was calculated, though in a crystal with a gap a charged one may cost less.", "The remaining notes are on the crystal's structure and ground state.", "r²SCAN puts Cu's and Ag's filled d levels too high, so such a compound's gap is typically 1 to 2 eV too narrow, and can close."], "caution": "Some of these results are doubtful; see the notes after them.", "structure": {"cell": {"a": 7.466, "b": 10.582, "c": 7.803}, "sites": [["Ag", "4a", 0, 0, 0], ["Ag", "4c", 0.25, 0.25, 0.25], ["Mg", "4d", 0.25, 0.25, 0.75], ["In", "4b", 0, 0, 0.5], ["F", "4e", 0, 0.25, 0.8153], ["F", "8h", 0, 0.1012, 0.269], ["F", "16j", 0.2073, 0.1191, 0.5709]], "relaxed_in": "r²SCAN", "starting_structure": "a calculated one from the Materials Cloud three-dimensional crystals database, as copied in the data set Massive Atomic Diversity"}, "values": {"formation_energy_with_its_atom_put_in_its_element_eV": 8.39, "the_same_with_no_atom_moved_eV": 12.11, "element_as": "tetragonal In (space group I4/mmm)", "change_of_net_moment_muB": 3.0}, "ground_state": {"method": "r²SCAN", "program": "dft", "energy_above_hull_meV_per_atom": 9, "magnetic_order": "none"}, "notes_on_the_results": {"notes": ["Relaxing moves the nearest atoms: 6 F by 0.37 to 0.92 Å outwards. The distances that shorten by 0.4 Å or more, to under 3.6 Å, are 2 Ag–F from 2.88 to 2.26 Å, 1 Ag–Ag from 3.78 to 3.33 Å, 2 Ag–F from 2.88 to 2.33 Å, 1 Ag–Mg from 3.78 to 3.35 Å, 1 F–In from 3.61 to 2.41 Å, 1 Ag–F from 2.88 to 2.45 Å and 32 more, which may include new bonds. One further F atom moves by 1.0 Å.", "The crystal's gap in r²SCAN is 1.87 eV, and the vacancy leaves 3.0 holes in the valence band or near it. Electrons or holes crowd the band of so small a cell, and an estimate of that, 0.04 eV, has been taken off the energy.", "Many real oxides, nitrides and halides trap a hole on one or two anions beside a cation's vacancy, and a functional without exact exchange tends to spread it. So such a vacancy's empty levels may lie much deeper in the gap, and nothing here shows that it is a shallow acceptor.", "The vacancy is set against the supercell relaxed without it, which lies 0.20 eV under the undistorted crystal. A learned potential (PET-OMat) finds the crystal itself ready to distort, as DFT does, so DFT started from the undistorted crystal. There was no general search for other minima, and one may be lower. Six further starting structures for DFT had a new bond between two of the vacancy's anions, or one anion moved into the empty site. One of the first kind gave the lowest form, though those anions moved apart again. Its lead over the other forms may include the crystal's own gain. Also relaxed: the same site from the undistorted crystal, 0.21 eV higher (its largest move is F's 0.72 Å and its shortest new contact is Ag–F at 2.26 Å); the same site from a starting structure with bonded anions, 0.25 eV higher (its largest move is F's 0.72 Å and its shortest new contact is Ag–F at 2.27 Å)."]}, "run_times": {"this_property": ["The learned potential PET-OMat, relaxations of a supercell with a vacancy (87 atoms, 1 defect position): 2.3 min on 16 vCPUs (AMD EPYC).", "r²SCAN relaxation in a fixed cell, 15 runs (9 k-points): from 63 s (87 atoms, 9 steps) to 5.6 min (87 atoms, spin-polarised, 10 steps) on 16 vCPUs, summing to 41 min.", "r²SCAN single point, 30 runs: from 51 s (87 atoms, 9 k-points, spin-polarised) to 2.8 min (87 atoms, 16 k-points, spin-polarised) on 16 vCPUs (AMD EPYC), summing to 45 min.", "r²SCAN single point, 2 runs (22 atoms): 12 s (36 k-points) and 16 s (4×4×4 k-mesh) on 4 vCPUs (AMD EPYC).", "Together these used 24 vCPU-hours.", "Its runs, timed or not, include those on the perfect crystal, but not any shared ones behind its element's energy."]}}